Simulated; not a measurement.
{"formula": "ZnCo(HPO3)2·5H2O", "space_group": "P-1", "property": "electric field gradients and quadrupole couplings", "method": {"name": "r²SCAN+U (U = 2.3 eV on Co)", "program": "dft", "known_error": "In our tests on 74 crystals, none a known magnet or with a U, 83 quadrupole couplings lay typically 10% from the measured ones, but small ones can be far off, and in four salts with nearly degenerate d orbitals Fe's Mössbauer splittings were mostly 1.6 to 3 times too large."}, "notes": ["The gradients are for atoms at rest. Vzz is the tensor's principal value of largest size. A coupling is the size of eQVzz/h, for the isotope's tabulated quadrupole moment Q (Stone, IAEA, INDC(NDS)-0833, 2021). A site's number counts its element's sites in the structure's order.", "The gradients are those of the magnetic state, whose order, uneven filling of the orbitals or slight distortion can give a site a gradient or an asymmetry that the structure's symmetry forbids. Where it makes a site's atoms differ, the largest is given. An NQR line leaves out the hyperfine field of that order, which would split it.", "Our tests had no ²H. Where water or a CH₃, NH₃ or NH₄ group turns, a measured coupling is an average, and can be far smaller.", "The remaining notes are on the crystal's structure and ground state.", "In our tests on oxides, the gap in r²SCAN with a U missed measured ones by 0.5 eV on average, and was about as often too wide as too narrow.", "r²SCAN+U can choose the wrong magnetic order, or give one to a crystal that really has none."], "caution": "Some of these results are doubtful; see the notes after them.", "values": {"sites": {"Zn": {"Vzz_1e21_V_per_m2": 1.96, "asymmetry": 0.89, "isotope": "67Zn", "quadrupole_coupling_size_MHz": 5.78, "highest_NQR_line_MHz": 1.56}, "Co1": {"Vzz_1e21_V_per_m2": 10.1, "asymmetry": 0.32, "Vzz_axis": "at 61° to its shortest bond (to O)", "isotope": "59Co", "quadrupole_coupling_size_MHz": 102, "highest_NQR_line_MHz": 21.7}, "Co2": {"Vzz_1e21_V_per_m2": 10.1, "asymmetry": 0.24, "Vzz_axis": "at 62° to its shortest bond (to O)", "isotope": "59Co", "quadrupole_coupling_size_MHz": 103, "highest_NQR_line_MHz": 21.9}, "H1": {"Vzz_1e21_V_per_m2": 3.17, "asymmetry": 0.13, "isotope": "2H", "quadrupole_coupling_size_MHz": 0.219, "highest_NQR_line_MHz": 0.172}, "H2": {"Vzz_1e21_V_per_m2": 3.42, "asymmetry": 0.1, "isotope": "2H", "quadrupole_coupling_size_MHz": 0.236, "highest_NQR_line_MHz": 0.183}, "H3": {"Vzz_1e21_V_per_m2": 1.65, "asymmetry": 0.01, "isotope": "2H", "quadrupole_coupling_size_MHz": 0.114, "highest_NQR_line_MHz": 0.086}, "H4": {"Vzz_1e21_V_per_m2": 3.59, "asymmetry": 0.12, "isotope": "2H", "quadrupole_coupling_size_MHz": 0.248, "highest_NQR_line_MHz": 0.193}, "H5": {"Vzz_1e21_V_per_m2": 3.59, "asymmetry": 0.12, "isotope": "2H", "quadrupole_coupling_size_MHz": 0.248, "highest_NQR_line_MHz": 0.194}, "H6": {"Vzz_1e21_V_per_m2": 3.48, "asymmetry": 0.13, "isotope": "2H", "quadrupole_coupling_size_MHz": 0.241, "highest_NQR_line_MHz": 0.188}, "H7": {"Vzz_1e21_V_per_m2": 3.82, "asymmetry": 0.11, "isotope": "2H", "quadrupole_coupling_size_MHz": 0.264, "highest_NQR_line_MHz": 0.205}, "H8": {"Vzz_1e21_V_per_m2": 3.22, "asymmetry": 0.11, "isotope": "2H", "quadrupole_coupling_size_MHz": 0.223, "highest_NQR_line_MHz": 0.173}, "H9": {"Vzz_1e21_V_per_m2": 1.66, "asymmetry": 0.01, "isotope": "2H", "quadrupole_coupling_size_MHz": 0.115, "highest_NQR_line_MHz": 0.086}, "H10": {"Vzz_1e21_V_per_m2": 3.26, "asymmetry": 0.11, "isotope": "2H", "quadrupole_coupling_size_MHz": 0.226, "highest_NQR_line_MHz": 0.176}, "H11": {"Vzz_1e21_V_per_m2": 3.56, "asymmetry": 0.13, "isotope": "2H", "quadrupole_coupling_size_MHz": 0.246, "highest_NQR_line_MHz": 0.192}, "H12": {"Vzz_1e21_V_per_m2": 3.64, "asymmetry": 0.13, "isotope": "2H", "quadrupole_coupling_size_MHz": 0.252, "highest_NQR_line_MHz": 0.197}, "P1": {"Vzz_1e21_V_per_m2": -1.59, "asymmetry": 0.92}, "P2": {"Vzz_1e21_V_per_m2": -1.58, "asymmetry": 0.83}, "O1": {"Vzz_1e21_V_per_m2": 7.68, "asymmetry": 0.53, "isotope": "17O", "quadrupole_coupling_size_MHz": 4.75, "highest_NQR_line_MHz": 1.36}, "O2": {"Vzz_1e21_V_per_m2": 8.39, "asymmetry": 0.61, "isotope": "17O", "quadrupole_coupling_size_MHz": 5.19, "highest_NQR_line_MHz": 1.47}, "O3": {"Vzz_1e21_V_per_m2": -11.8, "asymmetry": 0.85, "isotope": "17O", "quadrupole_coupling_size_MHz": 7.3, "highest_NQR_line_MHz": 1.98}, "O4": {"Vzz_1e21_V_per_m2": 8.24, "asymmetry": 0.18, "isotope": "17O", "quadrupole_coupling_size_MHz": 5.1, "highest_NQR_line_MHz": 1.52}, "O5": {"Vzz_1e21_V_per_m2": 7.63, "asymmetry": 0.54, "isotope": "17O", "quadrupole_coupling_size_MHz": 4.73, "highest_NQR_line_MHz": 1.35}, "O6": {"Vzz_1e21_V_per_m2": 8.44, "asymmetry": 0.57, "isotope": "17O", "quadrupole_coupling_size_MHz": 5.22, "highest_NQR_line_MHz": 1.48}, "O7": {"Vzz_1e21_V_per_m2": -13.5, "asymmetry": 0.76, "isotope": "17O", "quadrupole_coupling_size_MHz": 8.38, "highest_NQR_line_MHz": 2.3}, "O8": {"Vzz_1e21_V_per_m2": 8.32, "asymmetry": 0.2, "isotope": "17O", "quadrupole_coupling_size_MHz": 5.15, "highest_NQR_line_MHz": 1.53}, "O9": {"Vzz_1e21_V_per_m2": -14.3, "asymmetry": 0.71, "isotope": "17O", "quadrupole_coupling_size_MHz": 8.83, "highest_NQR_line_MHz": 2.45}, "O10": {"Vzz_1e21_V_per_m2": -13.6, "asymmetry": 0.81, "isotope": "17O", "quadrupole_coupling_size_MHz": 8.4, "highest_NQR_line_MHz": 2.29}, "O11": {"Vzz_1e21_V_per_m2": -11.5, "asymmetry": 0.87, "isotope": "17O", "quadrupole_coupling_size_MHz": 7.1, "highest_NQR_line_MHz": 1.92}}}, "structure": {"cell": {"a": 7.488, "b": 7.602, "c": 9.411, "alpha": 88.89, "beta": 89.16, "gamma": 88.07}, "sites": [["Zn", "2i", -0.0014, 0.5022, 0.75], ["Co", "1a", 0, 0, 0], ["Co", "1h", 0.5, 0.5, 0.5], ["H", "2i", 0.0524, 0.8869, 0.2702], ["H", "2i", 0.0486, 0.0928, 0.2575], ["H", "2i", 0.2082, 0.1104, 0.4881], ["H", "2i", 0.2389, 0.2364, 0.9298], ["H", "2i", 0.2519, 0.7411, 0.594], ["H", "2i", 0.3402, 0.0613, 0.8864], ["H", "2i", 0.3675, 0.0163, 0.2105], ["H", "2i", 0.3928, 0.5885, 0.2449], ["H", "2i", 0.3993, 0.6782, 0.9722], ["H", "2i", 0.3982, 0.4153, 0.7637], ["H", "2i", 0.4323, 0.8269, 0.6358], ["H", "2i", 0.483, 0.8789, 0.2913], ["P", "2i", 0.1218, 0.2774, 0.4909], ["P", "2i", 0.2268, 0.6115, 0.9851], ["O", "2i", 0.0131, 0.7207, 0.633], ["O", "2i", 0.0295, 0.2875, 0.6368], ["O", "2i", 0.0955, 0.9859, 0.2115], ["O", "2i", 0.0873, 0.7534, 0.9536], ["O", "2i", 0.2159, 0.4682, 0.8711], ["O", "2i", 0.2176, 0.5332, 0.1364], ["O", "2i", 0.2529, 0.1114, 0.954], ["O", "2i", 0.2523, 0.4206, 0.4624], ["O", "2i", 0.3798, 0.7425, 0.573], ["O", "2i", 0.4869, -0.0032, 0.2485], ["O", "2i", 0.4995, 0.6243, 0.2955]], "relaxed_in": "r²SCAN+U (U = 2.3 eV on Co)", "starting_structure": "a calculated one from the Materials Project"}, "ground_state": {"method": "r²SCAN+U", "program": "dft", "energy_above_hull_meV_per_atom": 12, "magnetic_order": "ferromagnetic", "kind_of_order_is_decided_in_this_method": false}, "notes_on_the_results": {"notes": ["By Löwdin's projections, Co1's d orbitals hold 7.20 electrons, and dxy + dx²−y² − (dxz + dyz)/2 − dz² is +0.36, with z along the axis of Vzz; Co2's d orbitals hold 7.20 electrons, and dxy + dx²−y² − (dxz + dyz)/2 − dz² is +0.36, with z along the axis of Vzz. These counts move charge from anions to cations, so they compare only between sites with like neighbours, and to about 0.03 electron. A positive imbalance makes Vzz more positive, but uneven p orbitals, which aren't counted, often outweigh it.", "Where the asymmetry is near 1, Vzz's sign and axis say little.", "The remaining notes are on the crystal's structure and ground state.", "The lowest calculated mixture of competing phases rests on the fitted energy of Co, with which that metal's compounds are usually off by 0.1 eV for each of its atoms, and seldom by over 0.3. Alloys and other metal-rich compounds of Co are left out in r²SCAN+U, and one of them might lower the mixture.", "The magnetic order is undecided, since the lowest states are too close to rank with confidence. The spins lie 7.0 Å or more apart and hardly couple, so they would be paramagnetic at all but the lowest temperatures.", "The electrons with a U may settle in several states, and this is the lowest that a search found in this cell."]}, "run_times": {"this_property": ["r²SCAN+U single point with electric field gradients (54 atoms, 72 k-points, spin-polarised): 95 s on 16 vCPUs (AMD EPYC).", "r²SCAN+U single point (54 atoms, 72 k-points, spin-polarised): 2.0 min on 16 vCPUs (AMD EPYC).", "Together these used 58 vCPU-minutes."]}}